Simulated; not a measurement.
{"formula": "VSn4", "space_group": "Im-3m", "property": "Bader charges", "method": {"name": "r²SCAN, with Bader's analysis of the density", "program": "our DFT code", "known_error": "In our tests on over 100 crystals, our DFT code's and VASP's mean charges of an element differed by 0.01 e in the median, and by about 0.3 e at most, in perchlorates, where our DFT code's match a calculation with all the electrons."}, "notes": ["A Bader charge is not an oxidation state: in a salt it's usually smaller, and in an alloy it also counts how the atoms share the space.", "Our own script averages the atoms' charges, and gives any maximum of the density on a bond between two like atoms of a non-metal or metalloid to those atoms.", "Electrons between the atoms, as in an electride, count as an atom's unless the density has a maximum there.", "The values leave out spin–orbit coupling.", "The remaining notes are on the crystal's structure and ground state.", "r²SCAN puts grey tin, the reference for Sn, about 0.1 eV per atom too far below white tin, the metal (against the real difference in Mehl et al., arXiv:2010.07168). So a metal's formation energy can be about 0.1 eV too high for each Sn atom, as our fit to measured intermetallics also finds, with a wide scatter. That changes its energy above the hull only where elemental Sn is a competing phase.", "r²SCAN can give a metal moments that are too large, or that the real one lacks, and can choose the wrong order."], "caution": "The crystal's structure or ground state is in some doubt; see the notes after the results.", "values": {"mean_charges_e": {"V": 0.8, "Sn": -0.2}, "mean_basin_volumes_Å3": {"V": 12.2, "Sn": 28.9}}, "structure": {"cell": {"a": 6.346}, "sites": [["V", "2a", 0, 0, 0], ["Sn", "8c", 0.25, 0.25, 0.25]], "relaxed_in": "r²SCAN", "starting_structure": "a calculated one from the Alexandria database"}, "ground_state": {"method": "r²SCAN", "program": "our DFT code", "energy_above_hull_meV_per_atom": 81, "magnetic_order": "antiferromagnetic"}, "notes_on_the_results": {"notes": ["The remaining notes are on the crystal's structure and ground state.", "The crystal's relaxation moved far from the starting structure.", "The crystal's relaxation began in space group I-42m with 5 atoms in the primitive cell, and ended within 0.03 Å of the higher symmetry of space group Im-3m."]}, "run_times": {"this_property": ["Our DFT code, r²SCAN single point with Bader charges (10 atoms, 360 k-points, spin-polarised): 33 s on 16 vCPUs (Intel Xeon)."]}}